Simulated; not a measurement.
{"formula": "TlCuSbTe3", "space_group": "P2_1/m", "property": "Mössbauer parameters", "of": {"nucleus": "121Sb"}, "method": {"name": "r²SCAN+rVV10", "program": "dft", "known_error": "In our tests its isomer shifts missed 16 measured ones by 0.5 mm/s on average, and its quadrupole couplings missed 83 measured ones of various elements, three of them Sb's, by 10% in the median."}, "notes": ["The parameters are for atoms at rest. Velocities are for the γ ray of 37.13 keV. The coupling is eQVzz, for the ground level's tabulated quadrupole moment Q of −543 mb (Stone, IAEA, INDC(NDS)-0833, 2021).", "The isomer shift is against InSb, from the density at the nucleus by a straight line that is fitted to the measured shifts of 16 sites. In our tests that line put InSb itself at +0.47 mm/s, and not at zero. How well it ranks similar crystals hasn't been tested.", "Spin–orbit coupling is left out, which can move the gradients at and beside Tl, Sb and Te. In our tests it moved some heavy elements' by next to nothing, and Bi's in Bi₂Se₃ by over half."], "structure": {"cell": {"a": 9.499, "b": 4.161, "c": 9.607, "beta": 106.41}, "sites": [["Tl", "2e", 0.2241, 0.25, 0.1847], ["Cu", "2e", 0.5631, 0.25, 0.0661], ["Sb", "2e", 0.1429, 0.25, 0.6659], ["Te", "2e", 0.476, 0.25, 0.784], ["Te", "2e", 0.8136, 0.25, 0.5469], ["Te", "2e", 0.8546, 0.25, 0.1087]], "relaxed_in": "r²SCAN+rVV10", "starting_structure": "a calculated one from the Alexandria database"}, "values": {"sites": {"Sb": {"isomer_shift_mm_per_s": -5.0, "quadrupole_coupling_mm_per_s": -1.11, "Vzz_1e21_V_per_m2": 2.54, "asymmetry": 0.25, "Vzz_axis": "at 52° to its shortest bond (to Te)"}}}, "ground_state": {"method": "r²SCAN+rVV10", "program": "dft", "energy_above_hull_meV_per_atom": 28, "magnetic_order": "none"}, "notes_on_the_results": {"notes": ["By Löwdin's projections, Sb's valence shell holds 1.86 s and 2.75 p electrons, of which the p orbital along the axis of Vzz holds 0.90 electrons, and the two across it 0.92 each on average. These counts move charge from anions to cations, so they compare only between sites with like neighbours, and to about 0.03 electron. In our tests an imbalance of under 0.2 electron followed the gradient poorly. In a few test crystals an s electron was worth about −19 mm/s of shift, and a p electron +1."]}, "run_times": {"this_property": ["r²SCAN+rVV10 single point with electric field gradients, 2 runs (12 atoms): 25 s (240 k-points) and 45 s (528 k-points) on 16 vCPUs (Intel Xeon).", "r²SCAN+rVV10 single point (12 atoms, 240 k-points): 40 s on 16 vCPUs (Intel Xeon).", "Together these used 29 vCPU-minutes."]}}